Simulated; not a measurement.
{"fragment": "SiI2CH3", "formula": "SiCH3I2", "face": "C54-TiSi₂(111)", "about": "Part of a network of reactions for the thermal atomic layer deposition of TiSi2 on itself. The slab was cut from the crystal at rev-vdW-DF2's lattice (a = 4.805, b = 8.267, c = 8.541 Å), and is 6.9 Å thick, with its lowest 42% of atoms held and Si outermost. In rev-vdW-DF2 it had the lowest surface energy of 26 endings of 9 low-index faces that aren't polar, each in its smallest cell, at chemical potentials midway between those of the film's equilibria with its two neighbouring solids. In rev-vdW-DF2's tests of this slab with Cl, CO and an adatom, a finer k-mesh than the energies' moved an energy of adsorption by up to 0.01 eV (1.1%), a wider cell (where the site was the same) by 0.006 eV (0.5%), and more held layers by 0.04 eV (3.5%), where the percentages are of those energies' mean size. The film is taken to be this form of the crystal, though it may grow in another, or be amorphous.", "method": "Plane-wave PAW DFT. rev-vdW-DF2 made the structures and vibrations, from starts that learned potentials proposed, and r²SCAN+rVV10, optB88-vdW and RPBE are single points on those structures. optB88-vdW is close kin to rev-vdW-DF2, so their agreement shows little, and RPBE has no dispersion, so it binds large fragments too weakly. A star marks what is adsorbed. Each fragment is alone in its cell on a clean face, where a film that grows is crowded and rough. Energies are electronic, with no zero-point energy unless they say so. The slab is Ti24Si48, with its lowest 30 atoms held, in a cell of 1.36 nm² by 25 Å, with a dipole correction. Its k-mesh is 2×2 shifted for structures and 3×3 for energies, which are extrapolated from a Gaussian smearing of 0.2 eV. Each energy had a search for lower electronic states. rev-vdW-DF2's also tested for a magnet, and the other methods have spin only where it found one. Free molecules and solids were relaxed in rev-vdW-DF2 too, in cells and meshes of their own, and each method has one cutoff for them and the slab. Atoms count as bonded within 1.22 times the sum of their covalent radii plus 0.1 Å, and hollows of different stacking aren't told apart. Wavenumbers are with the slab held still, so by the reduced mass the stretch of a bond to one of its atoms is too low, by up to about half where that atom is much the lighter.", "search": "The learned potential PET-MAD relaxed 112 starts, which were made by docking it at random sites. It then tried 64 changes to the lowest. Another learned potential relaxed 144 more starts. DFT relaxed 5 of the proposed structures.", "known_errors": ["Against 9 binding energies of H, O and small molecules on Ru, Rh and Ir, derived from measurements, the mean absolute error was 0.33 eV (29% of the mean size) in rev-vdW-DF2, 0.49 (43%) in r²SCAN+rVV10, 0.33 (29%) in optB88-vdW and 0.29 (25%) in RPBE. In rev-vdW-DF2, all of them were too strong. RPBE's error is mostly that of NH₃ and two alkanes, which it binds too weakly or not at all. In rev-vdW-DF2, 7 differences between them of over 0.2 eV (0.61 on average) were 25% off, and 100% had the right sign. So rev-vdW-DF2 missed our pass mark (0.2 eV and 25%, with differences under 50% off and 85% right in sign). Trends between faces are barely tested. No measured case had a halogen, a precursor or a large ligand, or was on Mo or a compound.", "A random 75 early fragments were searched again, about three times as hard and from another seed. In rev-vdW-DF2 that found a state over 0.1 eV lower (3% of a mean formation energy) in 6 of them, by at most 0.8 eV. The larger ones among them had had about 50 to 65 starts on PET-MAD, where later ones have 112."], "first_starts_that_became_something_else_on_PET-MAD": {"SiCH3* + 2 I*": 9, "SiICH3* + I*": 7}, "formation_energy_eV": {"reaction": "CH4(g) + SiH4(g) + 2 HI(g) → SiI2CH3* + 3.5 H2(g)", "rev-vdW-DF2": -2.35, "r²SCAN+rVV10": -2.29, "optB88-vdW": -2.37, "RPBE": -1.04, "range": "1.33 eV, 66% of their mean size (0.08 eV without RPBE)", "signs": "agree"}, "in_rev-vdW-DF2": {"bonded": "Si to 1 Si and 1 Ti; I to 1 Si", "bonds_to_the_slab_Å": {"Si5–Ti(s)": [2.58], "Si5–Si(s)": [2.79], "I6–Si(s)": [3.0]}, "own_bonds_Å": {"C1–H2": 1.1, "C1–H3": 1.1, "C1–H4": 1.1, "C1–Si5": 1.9, "Si5–I6": 2.66, "Si5–I7": 2.56}, "bader_charge_e": -0.37, "bader_charges_e": {"C1": -0.69, "H2": 0.01, "H3": 0.03, "H4": 0.01, "Si5": 1.12, "I6": -0.41, "I7": -0.46}, "work_function_eV": {"clean": 4.68, "with_it": 4.89}, "d_band_centre_of_the_bonded_atoms_when_clean_eV": 1.13, "largest_move_of_a_slab_atom_Å": 0.16, "wavenumbers_cm-1": "16 19 37 57 67 81 152 159 181 206 251 298 648 762 769 1216 1385 1390 2930 3004 3034", "poses_and_their_eV_above_it_on_the_structures_mesh": [["Si to 1 Si and 1 Ti; I to 1 Si", 0.0], ["Si to 1 Si and 1 Ti; I to 1 Si", 0.04], ["Si to 1 Si; I to 1 Ti", 0.3]], "structure_Å": "C1 0.00 0.00 2.67; H2 -0.01 1.08 2.43; H3 0.21 -0.13 3.74; H4 -0.99 -0.42 2.43; Si5 1.32 -0.87 1.61; I6 3.42 0.32 2.72; I7 1.41 -3.17 2.74; Ti(s) 1.23 -0.66 -0.96; Si(s) -0.35 -2.42 0.00; Si(s) 2.55 1.40 0.06"}, "run_times": ["a search for a fragment's poses with the learned potential PET-MAD (79 atoms): 394 s on 16 vCPUs (AMD EPYC).", "relaxations with a learned potential, and not DFT (79 atoms): 10 s on one shared H100.", "rev-vdW-DF2 relaxation of a slab, 6 runs (72 to 79 atoms): 25 to 142 s each on 16 vCPUs (AMD EPYC).", "rev-vdW-DF2 single point on a slab, with a search for lower electronic states, 3 runs (72 to 79 atoms): 14 to 313 s each on 16 vCPUs (AMD EPYC).", "r²SCAN+rVV10 single point on a slab, with a search for lower electronic states, 2 runs (72 to 79 atoms): 85 to 181 s each on 16 vCPUs (AMD EPYC).", "optB88-vdW single point on a slab, with a search for lower electronic states, 2 runs (72 to 79 atoms): 27 to 56 s each on 16 vCPUs (AMD EPYC).", "RPBE single point on a slab, with a search for lower electronic states, 2 runs (72 to 79 atoms): 19 to 43 s each on 16 vCPUs (AMD EPYC).", "rev-vdW-DF2 force constants of an adsorbate by finite differences in the DFT code, 2 runs (79 atoms): 252 to 560 s each on 16 vCPUs (AMD EPYC)."]}